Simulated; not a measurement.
{"formula": "RbSrRhO3", "space_group": "C2/m", "property": "relaxed structure and formation energy", "method": {"name": "r²SCAN", "program": "dft", "known_error": "On oxides and halides in our tests, it missed measured formation enthalpies by 0.07 eV per atom and volumes by 1% on average. Its competing phases and elements may have used any of our builds. Put on one zero, their energies agreed within 0.13 meV per atom in nine of ten, but about one magnetic run in fifty ended in another state."}, "notes": ["A learned potential took the relaxation's first steps, and DFT finished it. No distortion of lower symmetry was looked for, except any that an order of spins or orbitals brings, so the crystal may be unstable against one.", "The hull is built from a list of measured and predicted phases of these elements, in the same method. Most of those were relaxed by a learned potential and then loosely by DFT, which in a few left the potential's cell as it was.", "In our tests the cohesive energies of 22 transition metals missed by 0.4 eV per atom on average, and a compound carries its elements' errors in proportion.", "The states at the Fermi level are averaged over about 0.1 eV.", "A label such as O1 counts that element's sites, in the structure's order.", "The formation energy is relative to bcc Rb, fcc Sr (ferromagnetic in r²SCAN, unlike the real metal; the moments lower that metal by about 8 meV per Sr atom), fcc Rh and O₂ molecules.", "Our list of phases has no other structure of this formula, so none was compared.", "Without a U, r²SCAN can turn an insulating oxide or halide with moments into a metal.", "The calculation leaves out spin–orbit coupling, which is strong on Rh, and can change or remove the moments, and with them the order and any gap.", "r²SCAN can give a metal moments that are too large, or that the real one lacks, and can choose the wrong order."], "structure": {"cell": {"a": 13.497, "b": 3.95, "c": 7.929, "beta": 105.65}, "sites": [["Rb", "4i", 0.1433, 0, 0.0648], ["Sr", "4i", 0.1521, 0, 0.5763], ["Rh", "4i", 0.4946, 0, 0.7157], ["O", "4i", 0.0053, 0, 0.2923], ["O", "4i", 0.3451, 0, 0.6352], ["O", "4i", 0.3582, 0, 0.2209]], "relaxed_in": "r²SCAN", "before_relaxation": {"source": "a calculated one from the Alexandria database", "space_group": "C2/m", "cell": {"a": 13.631, "b": 4.006, "c": 8.078, "beta": 105.8}, "sites": [["Rb", "4i", 0.1423, 0, 0.0654], ["Sr", "4i", 0.1514, 0, 0.5758], ["Rh", "4i", 0.4946, 0, 0.7143], ["O", "4i", 0.0055, 0, 0.295], ["O", "4i", 0.3443, 0, 0.6339], ["O", "4i", 0.3574, 0, 0.2208]]}}, "values": {"formation_energy_eV_per_atom": -1.775, "energy_above_hull_meV_per_atom": 21, "cohesive_energy_eV_per_atom": 4.53, "band_gap_eV": 0.0, "states_at_fermi_level_per_eV_per_atom": 0.29, "unenhanced_sommerfeld_coefficient_mJ_per_K2_per_mol_of_atoms": 0.69, "density_g_per_cm3": 5.29, "volume_Å3_per_atom": 16.96, "magnetic_order": "antiferromagnetic", "kind_of_order_is_decided_in_this_method": true, "net_moment_μB_per_formula_unit": 0.0, "dimensions_of_bonding": 3, "is_polar": false, "nearest_neighbours_Å": {"Rh–O": 1.91, "Sr–O": 2.52, "Rb–O": 2.83}, "neighbours": {"Rb": "7 O at 2.83 to 3.06 Å", "Sr": "7 O at 2.52 to 2.61 Å", "Rh": "4 O (1 at 1.91, 1 at 1.94 and 2 at 1.98 Å) [RhO₄ square]", "O1": "2 Rh at 1.98 Å (176° apart), 2 Sr at 2.57 and 2.61 Å and 2 Rb at 2.92 and 3.00 Å", "O2": "1 Rh at 1.94 Å, 3 Sr (1 at 2.52 and 2 at 2.60 Å) and 2 Rb at 3.06 Å", "O3": "1 Rh at 1.91 Å, 2 Sr at 2.57 Å and 3 Rb (1 at 2.83 and 2 at 3.00 Å)"}, "shortest_distances_of_other_pairs_Å": {"Sr–Rh": 3.27, "Rh–Rh": 3.46, "Rb–Rh": 3.48, "Rb–Rb": 3.72, "Sr–Sr": 3.75, "Rb–Sr": 3.91}, "lowest_mixture_of_other_formulas": [{"formula": "Sr4RhO6", "space_group": "R-3c", "share_of_atoms": 0.458, "formation_energy_eV_per_atom": -2.512, "structure_is_from": "the Materials Project"}, {"formula": "Rb3Rh2O4", "space_group": "Cmcm", "share_of_atoms": 0.45, "formation_energy_eV_per_atom": -1.19, "structure_is_by_analogy": true}, {"formula": "Rb2Rh3O6", "space_group": "C2/m", "share_of_atoms": 0.092, "formation_energy_eV_per_atom": -1.195, "structure_is_from": "Alexandria"}], "energy_above_that_mixture_meV_per_atom": 21}, "notes_on_the_results": {"notes": ["Through its 7 O, Sr shares edges with 5 Sr and 4 Rh, and a corner with 1 Rh. Through its 4 O, Rh shares edges with 4 Sr, and corners with 1 Sr and 2 Rh (Rh–O–Rh 176°). That count leaves out Rb.", "It has no gap, as the valence and conduction bands overlap, by at least 0.58 eV."]}, "run_times": {"relaxation_and_ground_state": ["The learned potential PET-MAD, first guess at the structure, which DFT may not use (12 atoms): 12 s on 4 vCPUs (Intel Xeon).", "r²SCAN single point, 2 runs (12 atoms): 19 s (144 k-points, light settings) and 22 s (60 k-points, spin-polarised) on 4 vCPUs (Intel Xeon).", "r²SCAN single point, 21 runs (spin-polarised): from 7 s (12 atoms, 160 k-points, light settings) to 80 s (24 atoms, 320 k-points) on 16 vCPUs, summing to 9.8 min.", "r²SCAN relaxation, 10 runs (spin-polarised): from 28 s (24 atoms, 100 k-points, 5 steps) to 2.0 min (24 atoms, 320 k-points, 5 steps) on 16 vCPUs, summing to 11 min.", "r²SCAN single point with band energies, 2 runs (24 atoms, 320 k-points, spin-polarised): 98 s (bands at 38 k-points) and 1.7 min (bands at 178 k-points) on 16 vCPUs (Intel Xeon).", "Together these used 6.5 vCPU-hours."]}}